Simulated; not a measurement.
{"formula": "K2NaZnB5O10", "space_group": "C2/c", "property": "effective masses", "method": {"name": "r²SCAN without spin–orbit coupling or phonons, as the bare bands' conductivity masses, averaged over each edge's carriers at 300 K", "program": "The DFT code and BoltzTraP2 26.3.1", "known_error": "We have no test on bands as narrow as its holes', whose masses depend strongly on the functional, and whose real carriers often hop as small polarons, while in our tests the electrons' masses of 12 semiconductors were 8% off HSE06's."}, "notes": ["A carrier's mass is the harmonic mean over directions.", "The distance to the next band is the least at one k-point, among the states within 0.1 eV of the edge.", "Coordinates of k are in the reciprocal axes of the conventional cell.", "The remaining notes are on the crystal's structure and ground state.", "The gap in r²SCAN is typically 20 to 30% too narrow, by our tests."], "structure": {"cell": {"a": 7.948, "b": 12.909, "c": 19.418, "beta": 99.77}, "sites": [["K", "8f", 0.0458, 0.0836, 0.4227], ["K", "8f", 0.0958, 0.4063, 0.9385], ["Na", "4e", 0, 0.3536, 0.25], ["Na", "4e", 0, 0.8547, 0.25], ["Zn", "8f", 0.1988, 0.3442, 0.1108], ["B", "8f", 0.0293, 0.1576, 0.5825], ["B", "8f", 0.1605, 0.3434, 0.4153], ["B", "8f", 0.216, 0.2724, 0.6693], ["B", "8f", 0.2335, 0.1729, 0.2037], ["B", "8f", 0.2361, 0.4606, 0.7055], ["O", "8f", 0.0275, 0.3801, 0.4418], ["O", "8f", 0.0534, 0.2238, 0.6386], ["O", "8f", 0.1253, 0.1234, 0.9473], ["O", "8f", 0.1426, 0.2747, 0.3602], ["O", "8f", 0.174, 0.1221, 0.5563], ["O", "8f", 0.2084, 0.3844, 0.6546], ["O", "8f", 0.2089, 0.1982, 0.1362], ["O", "8f", 0.2367, 0.0684, 0.2236], ["O", "8f", 0.2397, 0.4386, 0.1907], ["O", "8f", 0.2461, 0.2533, 0.7442]], "relaxed_in": "r²SCAN", "starting_structure": "a calculated one from the Materials Project"}, "values": {"electron_mass_mₑ": 0.58, "electron_masses_by_direction_mₑ": {"along a": 0.54, "normal to the ab plane": 0.6, "along b": 0.6}, "electron_density_of_states_mass_mₑ": 0.57, "effective_density_of_conduction_states_at_300_K_per_cm3": 1.1e+19, "conduction_bottom_at": "Γ", "distance_to_the_next_conduction_band_eV": 0.2, "hole_mass_mₑ": 11, "hole_masses_by_direction_mₑ": {"at 3° from a": 6.9, "along b": 8.6, "at 3° from the normal to the ab plane": 47}, "hole_density_of_states_mass_mₑ": 12, "effective_density_of_valence_states_at_300_K_per_cm3": 1e+21, "valence_top_at": "near k = (0.45, 0.05, 0.03)", "distance_to_the_next_valence_band_eV": 0.0}, "ground_state": {"method": "r²SCAN", "program": "dft", "energy_above_hull_meV_per_atom": 1, "magnetic_order": "none"}, "run_times": {"this_property": ["r²SCAN single point with band energies, 7 runs (76 atoms, 9 k-points): from 10 s (bands at 1 k-point) to 2.9 min (bands at 217 k-points) on 16 vCPUs (AMD EPYC), summing to 11 min.", "BoltzTraP2, band interpolation and Boltzmann transport (76 atoms, 18 bands, 421 irreducible k-points): 14 s on 4 vCPUs (AMD EPYC).", "Together these used 2.8 vCPU-hours."]}}